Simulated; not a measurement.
{"formula": "SrMn(BO3)2", "space_group": "R-3", "property": "lattice thermal conductivity", "of": {"temperature_K": 300}, "method": {"name": "the phonons' Boltzmann equation with three-phonon, four-phonon and isotope scattering but none by spins, and wave-like tunnelling between branches, on forces from r²SCAN+U", "program": "The DFT code, phono3py 4.13 and FourPhonon 1.3, with our own scripts for the force constants", "known_error": "In our test of r²SCAN near 300 K on 44 crystals that are bonded in three dimensions, it lay typically 13% above single crystals' measured values and 50% above polycrystals', and one in ten was off by a factor of 2. None of those was a metal or a magnet, or held hydrogen."}, "notes": ["The crystal is taken as perfectly ordered, and any mixing of its elements on one kind of site, as in a solid solution, would usually lower the conductivity, and greatly if their masses differ widely.", "The conductivity is a mean over directions, for the perfect lattice as it is at 0 K, whether or not that survives to this temperature.", "The force constants were fitted to the forces in 70 randomly displaced supercells, with Born charges found by perturbation theory with PBEsol+U, on the crystal as relaxed in that, with a U of 3.9 eV on Mn.", "The forces are those of the antiferromagnetic state that was calculated, at 0 K. Heat that the spins carry is left out, and so is their scattering of phonons. That scattering would lower the lattice's part, above all where the spins are disordered. In our test at 300 K, MnF₂, MnO and MnTe, and NiO and Fe₂O₃ with a U, came out at 0.7 to 1.4 times their measured conductivities, but Cr₂O₃ at 3.4 times.", "The strongest bonds set the cubic forces' share, which says little of a loosely held atom.", "The carriers' medians are weighted by the heat that each mode carries, and that of the free path needn't be the product of the other two. These medians follow whichever modes still carry the heat, so more scattering can raise them.", "Branches are counted from the lowest at each wavevector.", "The phonons' mesh has 1,089 wavevectors, and a listed mode's share of the heat is that of all its equivalent wavevectors together. The modes nearest Γ also stand for the longer waves that the mesh misses, so their shares, and those of the lowest frequencies, depend on the mesh.", "Tunnelling between branches is in the conductivity, and is left out of the shares of the heat and of the medians.", "The heat capacity and the diffusivity too are the vibrations' alone.", "Wavevectors q are in the reciprocal axes of the conventional cell.", "The remaining notes are on the crystal's structure and ground state.", "In our tests on oxides, the gap in r²SCAN with a U missed measured ones by 0.5 eV on average, and was about as often too wide as too narrow.", "r²SCAN+U can choose the wrong magnetic order, or give one to a crystal that really has none."], "caution": "The crystal's structure or ground state is in some doubt; see the notes after the results.", "values": {"conductivity_W_per_m_K": 9.2, "conductivity_by_axis_W_per_m_K": {"a": 11, "b": 11, "c": 5.9}, "isotopically_pure_conductivity_W_per_m_K": 9.2, "conductivity_in_100_nm_grains_W_per_m_K": 6.0, "conductivity_by_axis_within_one_100_nm_grain_W_per_m_K": {"a": 7.3, "b": 7.3, "c": 3.3}, "frequency_below_which_heat_is_carried_in_100_nm_grains_cm-1": {"50%": 100, "90%": 327}, "percent_of_heat_by_the_lowest_three_branches_in_100_nm_grains": 58, "lattice_thermal_diffusivity_mm2_per_s": 3.8, "isochoric_heat_capacity_MJ_per_m3_K": 2.39, "heat_carriers": {"median_free_path_nm": 45, "median_speed_km_per_s": 3.7, "median_lifetime_ps": 12, "percent_of_heat_capacity_that_carries_half_the_heat": 0.91}, "frequency_below_which_heat_is_carried_cm-1": {"50%": 72, "90%": 258}, "percent_of_heat_by_frequency_cm-1": {"0 to 50": 24, "50 to 100": 41, "100 to 150": 12, "150 to 200": 9, "200 to 250": 3, "250 to 300": 3, "300 to 350": 3, "350 to 400": 1, "over 400": 4}, "percent_of_heat_by_branch": {"1": 23, "2": 25, "3": 24, "4": 4, "5": 7, "6": 4, "7 to 30": 14}, "modes_that_carry_the_most_heat": [{"branch": 3, "at": "q = (1/11, 0, 0)", "equivalent_wavevectors": 6, "frequency_cm-1": 62, "speed_km_per_s": 8.1, "lifetime_ps": 26, "percent_of_heat": 7.5}, {"branch": 2, "at": "q = (1/11, 0, 0)", "equivalent_wavevectors": 6, "frequency_cm-1": 38, "speed_km_per_s": 5.3, "lifetime_ps": 29, "percent_of_heat": 3.5}, {"branch": 3, "at": "q = (0, 0, 1/3)", "equivalent_wavevectors": 2, "frequency_cm-1": 39, "speed_km_per_s": 5.6, "lifetime_ps": 74, "percent_of_heat": 3.4}, {"branch": 3, "at": "q = (0, 1/11, 1/3)", "equivalent_wavevectors": 6, "frequency_cm-1": 66, "speed_km_per_s": 7.3, "lifetime_ps": 16, "percent_of_heat": 3.0}, {"branch": 1, "at": "q = (1/11, 0, 1/3)", "equivalent_wavevectors": 6, "frequency_cm-1": 34, "speed_km_per_s": 3.8, "lifetime_ps": 58, "percent_of_heat": 3.0}, {"branch": 2, "at": "q = (0, 1/11, 1/3)", "equivalent_wavevectors": 6, "frequency_cm-1": 47, "speed_km_per_s": 5.7, "lifetime_ps": 25, "percent_of_heat": 3.0}, {"branch": 2, "at": "q = (1/11, 0, 1/3)", "equivalent_wavevectors": 6, "frequency_cm-1": 35, "speed_km_per_s": 4.5, "lifetime_ps": 38, "percent_of_heat": 2.9}, {"branch": 3, "at": "q = (1/11, 0, 1/3)", "equivalent_wavevectors": 6, "frequency_cm-1": 74, "speed_km_per_s": 7.5, "lifetime_ps": 12, "percent_of_heat": 2.6}], "heat_capacity_weighted_anharmonic_linewidth_percent_of_frequency": 1.2, "cubic_forces_at_classical_thermal_displacements_percent_of_harmonic": 14, "four_phonon_percent_of_heat_carrying_phonons_scattering": 6, "tunnelling_percent_of_conductivity": 3}, "structure": {"cell": {"a": 4.793, "c": 16.392}, "sites": [["Sr", "3a", 0, 0, 0], ["Mn", "3b", 0, 0, 0.5], ["B", "6c", 0, 0, 0.229], ["O", "18f", 0.0221, 0.4146, 0.901]], "relaxed_in": "r²SCAN+U (U = 1.7 eV on Mn)", "starting_structure": "a calculated one from the Open Quantum Materials Database"}, "ground_state": {"method": "r²SCAN+U", "program": "dft", "energy_above_hull_meV_per_atom": 18, "magnetic_order": "antiferromagnetic", "kind_of_order_is_decided_in_this_method": false}, "notes_on_the_results": {"notes": ["The conductivity would be 6% higher without four-phonon scattering, and 1% lower in the relaxation-time approximation.", "Our own correction for the longest sound waves, which phono3py's mesh samples poorly, gives 13% of the conductivity.", "The grains' walls are taken to scatter every phonon. The conductivity in grains includes 0.25 W/(m K) of tunnelling, which was calculated again with the walls' scattering added to the modes' widths. The values by axis within one grain include tunnelling.", "By the fitted force constants, the lowest optical mode at Γ is 129 cm⁻¹, moving the atoms mostly perpendicular to c, with 61% of its kinetic energy on Sr and 26% on O; and the lowest mode of the waves that double the cell, at q = (0, 1/2, 1), is 82 cm⁻¹, moving the atoms mostly perpendicular to c, with 73% of its kinetic energy on Sr and 15% on O. A mode can be low because its atoms are heavy, so these shares needn't show which atom is held most loosely.", "A separate calculation of its harmonic spectrum, by frozen waves, found no imaginary mode at its own wavevectors.", "The remaining notes are on the crystal's structure and ground state.", "The magnetic order is undecided, since the lowest states are too close to rank with confidence.", "The gap depends on the order: in r²SCAN+U and on the same k-points, another state, with a net moment of 3.0 μB per formula unit, has a gap that is 0.13 eV narrower."]}, "run_times": {"this_property": ["Drawing of randomly displaced supercells: 2 s on 4 vCPUs (AMD EPYC).", "r²SCAN+U single point, 70 runs (spin-polarised): from 9 s (60 atoms, 6 k-points) to 46 s (100 atoms, 8 k-points) on 16 vCPUs, summing to 26 min.", "r²SCAN+U single point, 4 runs (60 atoms, 3 k-points, spin-polarised): 20 to 23 s each on 4 vCPUs (AMD EPYC), summing to 87 s.", "PBEsol+U single point (20 atoms, 49 k-points, spin-polarised): 8 s on 4 vCPUs (AMD EPYC).", "PBEsol+U single point (20 atoms, 242 k-points, spin-polarised): 8 s on 16 vCPUs (AMD EPYC).", "PBEsol+U relaxation (20 atoms, 49 k-points, spin-polarised, 6 steps): 9 s on 16 vCPUs (AMD EPYC).", "PBEsol+U single point with band energies, 3 runs (20 atoms, 242 k-points, spin-polarised): from 10 s (bands at 15 k-points) to 15 s (bands at 70 k-points) on 16 vCPUs (AMD EPYC), summing to 37 s.", "PBEsol+U DFPT permittivity and Born charges with their ground state (20 atoms, 98 k-points, further k-points of its own for the field's response, spin-polarised): 42 s on 16 vCPUs (Intel Xeon).", "phono3py and FourPhonon, phonon Boltzmann transport with three-phonon scattering and randomly sampled four-phonon processes, after a fit of force constants to given forces (10 atoms, 1,089 three-phonon q-points): 5.0 min on 16 vCPUs (AMD EPYC).", "Together these used 8.8 vCPU-hours."]}}